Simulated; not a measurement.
{"formula": "La2RhPt", "space_group": "Amm2", "property": "relaxed structure and formation energy", "method": {"name": "r²SCAN", "program": "our DFT code", "known_error": "On alloys and other crystals with few anions or none in our tests, it missed measured formation enthalpies by 0.05 eV per atom and volumes by 1.5% on average. Its competing phases and elements may have used one too. Put on one zero, their energies agreed within 0.13 meV per atom in nine of ten, but about one magnetic run in fifty ended in another state."}, "notes": ["A learned potential took the relaxation's first steps, and DFT finished it. No distortion of lower symmetry was looked for, except any that an order of spins or orbitals brings, so the crystal may be unstable against one.", "The values with spin–orbit coupling rest on a further run, with no atom moved. All the others leave it out. In our tests on six compounds, our DFT code and VASP differed by 0.01 eV per atom on average in the coupling's effect on the formation energy.", "The hull is built from a list of measured and predicted phases of these elements, in the same method. Most of those were relaxed by a learned potential and then loosely by DFT, which in a few left the potential's cell as it was.", "In our tests the cohesive energies of 22 transition metals missed by 0.4 eV per atom on average, and a compound carries its elements' errors in proportion.", "The states at the Fermi level are averaged over about 0.1 eV.", "A label such as La1 counts that element's sites, in the structure's order.", "The formation energy is relative to double hcp La, fcc Rh and fcc Pt."], "values": {"formation_energy_eV_per_atom": -1.036, "energy_above_hull_meV_per_atom": 7, "cohesive_energy_eV_per_atom": 5.78, "band_gap_eV": 0.0, "states_at_fermi_level_per_eV_per_atom": 0.51, "unenhanced_sommerfeld_coefficient_mJ_per_K2_per_mol_of_atoms": 1.19, "density_g_per_cm3": 9.79, "volume_Å3_per_atom": 24.42, "magnetic_order": "none", "formation_energy_with_spin_orbit_eV_per_atom": -1.014, "band_gap_with_spin_orbit_eV": 0.0, "states_at_fermi_level_with_spin_orbit_per_eV_per_atom": 0.53, "dimensions_of_bonding": 3, "is_polar": true, "nearest_neighbours_Å": {"La–Rh": 2.92, "Rh–Pt": 3.0}, "neighbours": {"La1": "3 Rh (1 at 2.92 and 2 at 3.32 Å), 4 Pt at 3.03 Å and 8 La (2 at 3.77, 4 at 3.88 and 2 at 4.01 Å)", "La2": "4 Rh at 3.00 Å, 3 Pt (1 at 3.10 and 2 at 3.18 Å) and 8 La (2 at 3.77, 4 at 3.88 and 2 at 4.01 Å)", "Rh": "7 La (1 at 2.92, 4 at 3.00 and 2 at 3.32 Å) and 2 Pt at 3.00 Å", "Pt": "2 Rh at 3.00 Å and 7 La (4 at 3.03, 1 at 3.10 and 2 at 3.18 Å)"}, "lowest_mixture_of_other_formulas": [{"formula": "LaRh", "space_group": "P6_3/mmc", "share_of_atoms": 0.5, "formation_energy_eV_per_atom": -0.812, "structure_is_from": "Alexandria"}, {"formula": "LaPt", "space_group": "Cmcm", "share_of_atoms": 0.5, "formation_energy_eV_per_atom": -1.273, "structure_is_from": "the Materials Project"}], "energy_above_that_mixture_meV_per_atom": 7}, "structure": {"cell": {"a": 4.38, "b": 4.005, "c": 11.137}, "sites": [["La", "2a", 0, 0, 0], ["La", "2b", 0.5, 0, 0.2761], ["Rh", "2a", 0, 0, 0.7382], ["Pt", "2b", 0.5, 0, 0.5546]], "relaxed_in": "r²SCAN", "before_relaxation": {"source": "a calculated one from the Alexandria database", "space_group": "Amm2", "cell": {"a": 4.421, "b": 4.007, "c": 11.129}, "sites": [["La", "2a", 0, 0, 0], ["La", "2b", 0.5, 0, 0.2761], ["Rh", "2a", 0, 0, 0.7368], ["Pt", "2b", 0.5, 0, 0.5534]]}}, "notes_on_the_results": {"notes": ["Another structure of this formula, one built by analogy with a form of Pm₂RhPt, in space group Fm-3m, lies 118 meV per atom above the crystal.", "The relaxed crystal is itself among the listed phases, one from Alexandria.", "No lower state came from starting with parallel spins."]}, "run_times": {"relaxation_and_ground_state": ["The learned potential PET-MAD, first guess at the structure, which DFT may not use (4 atoms): 9 s on 4 vCPUs (Intel Xeon).", "Our DFT code, r²SCAN single point, 4 runs (4 atoms): from 10 s (320 k-points, light settings) to 16 s (320 k-points, spin-polarised, light settings) on 4 vCPUs (AMD EPYC), summing to 54 s.", "Our DFT code, r²SCAN relaxation (4 atoms, 420 k-points, 7 steps): 27 s on 4 vCPUs (AMD EPYC).", "Our DFT code, r²SCAN relaxation (4 atoms, 2,112 k-points, 6 steps): 40 s on 16 vCPUs (AMD EPYC).", "Our DFT code, r²SCAN single point with band energies (4 atoms, 480 k-points, bands at 358 k-points): 35 s on 4 vCPUs (AMD EPYC).", "Our DFT code, r²SCAN single point with density of states (4 atoms, 1,755 k-points): 41 s on 4 vCPUs (AMD EPYC).", "Our DFT code, r²SCAN+SOC single point with density of states (4 atoms, 1,755 k-points): 39 s on 16 vCPUs (AMD EPYC).", "Together these used 32 vCPU-minutes."]}}